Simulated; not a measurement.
{"formula": "LaIr2Ge4", "space_group": "Pnma", "property": "electric field gradients and quadrupole couplings", "method": {"name": "r²SCAN", "program": "dft", "known_error": "These runs use's own PAW data, which differ from the ground state's."}, "notes": ["The gradients are for atoms at rest. Vzz is the tensor's principal value of largest size. A coupling is the size of eQVzz/h, for the isotope's tabulated quadrupole moment Q (Stone, IAEA, INDC(NDS)-0833, 2021). A site's number counts its element's sites in the structure's order.", "Spin–orbit coupling is left out, which can move the gradients at and beside Ir. In our tests it moved some heavy elements' by next to nothing, and Bi's in Bi₂Se₃ by over half."], "caution": "Some of these results are doubtful; see the notes after them.", "structure": {"cell": {"a": 17.536, "b": 4.286, "c": 6.719}, "sites": [["La", "4c", 0.1416, 0.25, 0.0066], ["Ir", "4c", 0.2095, 0.25, 0.4927], ["Ir", "4c", 0.4682, 0.25, 0.2453], ["Ge", "4c", 0.0658, 0.25, 0.5315], ["Ge", "4c", 0.3048, 0.25, 0.7882], ["Ge", "4c", 0.3189, 0.25, 0.1971], ["Ge", "4c", 0.4689, 0.25, 0.6372]], "relaxed_in": "r²SCAN", "starting_structure": "a calculated one from the Alexandria database"}, "values": {"sites": {"La": {"Vzz_1e21_V_per_m2": 4.87, "asymmetry": 0.51, "isotope": "139La", "quadrupole_coupling_size_MHz": 24.3, "highest_NQR_line_MHz": 5.06}, "Ir1": {"Vzz_1e21_V_per_m2": 7.3, "asymmetry": 0.71, "Vzz_axis": "towards a neighbouring Ge", "isotope": "191Ir", "quadrupole_coupling_size_MHz": 144, "highest_NQR_line_MHz": 77.8}, "Ir2": {"Vzz_1e21_V_per_m2": -8.39, "asymmetry": 0.73, "Vzz_axis": "along b", "isotope": "191Ir", "quadrupole_coupling_size_MHz": 166, "highest_NQR_line_MHz": 89.8}, "Ge1": {"Vzz_1e21_V_per_m2": -5.62, "asymmetry": 0.02, "isotope": "73Ge", "quadrupole_coupling_size_MHz": 26.6, "highest_NQR_line_MHz": 4.44}, "Ge2": {"Vzz_1e21_V_per_m2": 11.2, "asymmetry": 0.41, "isotope": "73Ge", "quadrupole_coupling_size_MHz": 52.9, "highest_NQR_line_MHz": 8.7}, "Ge3": {"Vzz_1e21_V_per_m2": 7.56, "asymmetry": 0.16, "isotope": "73Ge", "quadrupole_coupling_size_MHz": 35.9, "highest_NQR_line_MHz": 5.96}, "Ge4": {"Vzz_1e21_V_per_m2": 11.6, "asymmetry": 0.45, "isotope": "73Ge", "quadrupole_coupling_size_MHz": 55.1, "highest_NQR_line_MHz": 9.02}}}, "ground_state": {"method": "r²SCAN", "program": "dft", "energy_above_hull_meV_per_atom": 41, "magnetic_order": "none"}, "notes_on_the_results": {"notes": ["At Ir1, a coarser mesh of k-points changes the gradient by 5%.", "At Ir2, a coarser mesh of k-points changes the gradient by 6%.", "By Löwdin's projections in the DFT code, Ir1's d orbitals hold 8.04 electrons, and dxy + dx²−y² − (dxz + dyz)/2 − dz² is 0.00, with z along the axis of Vzz; Ir2's d orbitals hold 8.05 electrons, and dxy + dx²−y² − (dxz + dyz)/2 − dz² is 0.00, with z along the axis of Vzz. These counts move charge from anions to cations, so they compare only between sites with like neighbours, and to about 0.03 electron. A positive imbalance makes Vzz more positive, but uneven p orbitals, which aren't counted, often outweigh it.", "The gradient at Ir1 and Ir2 is less sure than the known error says.", "At La, Ge1, Ge2, Ge3 and Ge4, a coarser mesh of k-points may change the gradient by up to a quarter, or by 0.04 × 10²¹ V/m² where it is small."]}, "run_times": {"this_property": ["r²SCAN single point with electric field gradients (28 atoms, 192 k-points): 3.1 min on 4 vCPUs (Intel Xeon).", "r²SCAN single point with electric field gradients on a coarser k-mesh as a check (28 atoms, 112 k-points): 2.3 min on 4 vCPUs (Intel Xeon).", "r²SCAN single point (28 atoms, 160 k-points): 78 s on 16 vCPUs (Intel Xeon).", "Together these used 42 vCPU-minutes."]}}